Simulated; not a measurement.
{"formula": "La5Si2BO13", "space_group": "Pm", "property": "surface energy and band edges", "of": {"face": "(1 0 -1)", "terminations": ["O, with O at 0.15 Å and O at 0.59 Å beneath it as cut", "O, with O at 0.13 Å and BO at 0.70 Å beneath it as cut"]}, "method": {"name": "r²SCAN on a slab", "program": "dft"}, "notes": ["The cut parts a slightly buckled plane of atoms, and a face that ends in the whole plane can have very different values.", "The cut breaks 14.4 La–O (2.44 to 2.87 Å), 1.4 B–O (1.50 Å) and 1.4 Si–O (1.62 Å) bonds per nm², for the two new faces together.", "The slab's two sides differ, so its energy and stress are their means, and any pair of numbers is in the order of the terminations.", "The slab is bare and stoichiometric. A learned potential (PET-OMat) chose its cut.", "The remaining notes are on the crystal's structure and ground state.", "The gap in r²SCAN is typically 20 to 30% too narrow, by our tests."], "caution": "Some of these results are doubtful; see the notes after them.", "values": {"mean_surface_energy_J_per_m2": null, "ionisation_energy_eV": null, "electron_affinity_eV": null}, "structure": {"cell": {"a": 9.532, "b": 7.235, "c": 9.552, "beta": 119.79}, "sites": [["La", "1a", 0, 0, 0], ["La", "1a", 0.2045, 0, 0.7482], ["La", "1a", 0.4925, 0, 0.242], ["La", "1b", 0.2357, 0.5, 0.2309], ["La", "1b", 0.4816, 0.5, 0.9836], ["La", "1b", 0.987, 0.5, 0.7752], ["La", "2c", 0.5872, 0.2482, 0.6713], ["La", "2c", 0.9033, 0.2518, 0.3283], ["Si", "1a", 0.2735, 0, 0.4053], ["Si", "1a", 0.6016, 0, 0.9648], ["Si", "1b", 0.2077, 0.5, 0.5978], ["Si", "1b", 0.6444, 0.5, 0.3704], ["B", "1a", 0.8347, 0, 0.6261], ["B", "1b", 0.8706, 0.5, 0.0316], ["O", "1a", 0.0781, 0, 0.3267], ["O", "1a", 0.2437, 0, 0.005], ["O", "1a", 0.3679, 0, 0.6011], ["O", "1a", 0.6533, 0, 0.5385], ["O", "1a", 0.7064, 0, 0.8729], ["O", "1a", 0.7216, 0, 0.1587], ["O", "1a", 0.8981, 0, 0.5121], ["O", "1b", 0.1116, 0.5, 0.4014], ["O", "1b", 0.2424, 0.5, 0.9933], ["O", "1b", 0.4021, 0.5, 0.6736], ["O", "1b", 0.5701, 0.5, 0.4895], ["O", "1b", 0.7567, 0.5, 0.8525], ["O", "1b", 0.7804, 0.5, 0.123], ["O", "1b", 0.8406, 0.5, 0.4707], ["O", "2c", 0.1453, 0.318, 0.651], ["O", "2c", 0.3331, 0.1821, 0.348], ["O", "2c", 0.4879, 0.182, 0.906], ["O", "2c", 0.5901, 0.319, 0.2537], ["O", "2c", 0.8906, 0.1686, 0.7346], ["O", "2c", 0.9766, 0.3308, 0.0794]], "relaxed_in": "r²SCAN", "starting_structure": "a calculated one from the Materials Project", "slab": {"atoms": 126, "thickness_A": 24.8, "surface_cell": {"a": 7.24, "b": 9.57, "gamma": 90.0}}}, "ground_state": {"method": "r²SCAN", "program": "dft", "energy_above_hull_meV_per_atom": 5, "magnetic_order": "none"}, "notes_on_the_results": {"notes": ["As cut, the slab has an electric field inside, from a polar cut or from charge that passes between its sides, and it wasn't relaxed. Another termination of this face needn't have one. Such a field tilts a slab's levels, and makes its energy depend on its thickness. So its figures are unreliable, and none is given as a value."], "on_the_method": {"known_error": "None applies, since it gives no value."}}, "run_times": {"this_property": ["The learned potential PET-OMat, first guess at the structure, which DFT may not use (42 atoms): 21 s on 4 vCPUs (AMD EPYC).", "The learned potential PET-OMat, screening and relaxations of candidate slabs, 5 runs (at most 128 atoms): from 2.0 min (1 face) to 9.7 min (12 faces) on 16 vCPUs, summing to 20 min.", "r²SCAN single point, 28 runs: from 14 s (42 atoms, 3×3×3 k-mesh) to 8.4 min (126 atoms, 30 k-points, cell with vacuum) on 16 vCPUs, summing to 66 min.", "r²SCAN relaxation in a fixed cell, 4 runs (4 k-points, cell with vacuum): from 63 s (84 atoms, 6 steps) to 2.5 min (126 atoms, 8 steps) on 16 vCPUs (AMD EPYC), summing to 6.9 min.", "r²SCAN single point with band energies, 3 runs: from 17 s (42 atoms, 20 k-points, bands at 1 k-point) to 3.8 min (126 atoms, 6 k-points, bands at 14 k-points, cell with vacuum) on 16 vCPUs, summing to 7.1 min.", "r²SCAN single point with band energies (42 atoms, 12 k-points, bands at 1 k-point): 35 s on 4 vCPUs (AMD EPYC).", "HSE06 single point with band energies (42 atoms, 12 k-points, bands at 1 k-point): 16 s on 32 vCPUs (AMD EPYC).", "HSE06 single point, 2 runs (84 atoms, 4 k-points, cell with vacuum): 3.2 to 3.4 min each on 16 vCPUs (AMD EPYC).", "Together these used 29 vCPU-hours.", "These runs were for 7 cuts of its faces together."]}}